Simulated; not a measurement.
{"material": "amorphous Sb₂₅Se₇₅", "nominal_atomic_percent": {"Sb": 25.0, "Se": 75.0}, "how_its_cells_were_made": "A learned potential (a NEP) made 4 melts of about 100 atoms. Molecular dynamics on the forces of r²SCAN+rVV10, by our DFT code at Γ and a low cutoff, cooled them from 1200 to 300 K at 14 K/ps, under 0.3 GPa. The same functional and build, without spin, then relaxed each glass's atoms and volume at 0 K. The load was chosen to bring six trial glasses near their measured densities when a learned potential cooled them. So fast a quench leaves more disorder than a real glass has, and keeps some of its melt's bonds. The composition may really crystallise or unmix.", "cells": 4, "density": {"method": "The volume that r²SCAN+rVV10 gave in our DFT code, after its own quench.", "known_error": "It wasn't checked against measurements of glasses with Sb or Te.", "g_per_cm3": 4.76}, "thermal_conductivity": {"method": "Calculated by the harmonic theory of Allen and Feldman, in r²SCAN+rVV10 without spin, by our plane-wave PAW DFT code. That relaxed each cell's atoms again at its volume, to 0.003 eV/Å, and found its force constants by perturbation theory, at 300 eV and Γ. They were interpolated to 4×4×4 wavevectors, with the long-ranged forces of the Born charges. A mode's diffusivity sums its couplings to the others by the heat flux, and we gave that sum's delta function a Gaussian's standard deviation of 0.31 to 0.34 meV, which is four spacings of the lower half of the modes. The modes have Bose–Einstein statistics, and the structure is frozen at every temperature. Anharmonicity, the long free paths of sound waves, any electrons' heat and a film's interfaces are left out.", "known_error": "It usually reads low, and it failed its check on changes. For about 35 chalcogenide glasses and films at room temperature, it gave a median of about 0.75 of the measured value, and 0.6 to 1.15 for eight in ten. Most bulk selenides read about 0.7, as did Ge₂Sb₂Te₅, the best-measured film, while one laboratory's films and two Te-rich glasses mostly read high. It followed the changes among bulk Ge–Ga–Se glasses, but among like tellurides it did worse than assuming none. Other temperatures are unchecked, and many such glasses soften or crystallise below 600 K. Those checks were on cells that learned potentials had cooled, and none has tested cells that DFT cooled.", "numerical_tests": "In tests on about ten chalcogenide cells, another k-point moved the value at 300 K by up to 4%, and the recommended 500 eV by about 1% at most. Leaving out the Born charges' forces lowered it by 2 to 6%. VASP's force constants, with our own sum, gave 7% more in one cell. Twice the atoms moved GeSe₂'s by −1 ± 3%.", "cautions": ["Some of these results are doubtful; see the notes after them."], "at_300_k_w_per_m_k": 0.144, "its_standard_error_over_the_cells": 0.007, "by_cell_at_300_k_w_per_m_k": {"1": 0.142, "2": 0.127, "3": 0.159, "4": 0.148}, "thermal_diffusivity_at_300_k_mm2_per_s": 0.113, "by_temperature_w_per_m_k": {"100 K": 0.132, "150 K": 0.139, "200 K": 0.142, "250 K": 0.143, "300 K": 0.144, "400 K": 0.145, "500 K": 0.145, "600 K": 0.145}, "notes_on_the_results": {"cautions": ["In cells 2, 3 and 4, some interpolated modes away from Γ are imaginary, and are left out."]}}, "thermodynamics": {"method": "Our harmonic sums over the same r²SCAN+rVV10 modes of our DFT code, at constant volume.", "known_error": "They weren't checked against measurements. They leave out anharmonicity, expansion, the glass transition and the configurational entropy.", "heat_capacity_j_per_g_k": {"100 K": 0.209, "150 K": 0.241, "200 K": 0.256, "250 K": 0.263, "300 K": 0.268, "400 K": 0.272, "500 K": 0.274, "600 K": 0.275}, "vibrational_entropy_at_300_k_j_per_k_and_mole_of_atoms": 45.4, "zero_point_energy_mev_per_atom": 22.7}, "vibrations": {"method": "Our sums over the same harmonic r²SCAN+rVV10 modes and Allen–Feldman diffusivities of our DFT code, with the cells pooled. A participation ratio is 1 where all atoms share a mode's energy equally.", "known_error": "They weren't checked against measurements. In four cells of various glasses, VASP's wavenumbers agreed within about 5 cm⁻¹ (root mean square). So small a cell describes the lowest band poorly, and overstates a localised mode's participation ratio.", "columns": ["per cent of the modes", "their mean diffusivity in mm²/s", "per cent of the conductivity at 300 K", "their mean participation ratio at Γ", "per cent of the infrared intensity at Γ, by the Born charges of every cell"], "by_wavenumber_per_cm": {"0 to 20": [3.8, 0.423, 14.8, 0.45, 0.7], "20 to 40": [11.3, 0.252, 26.2, 0.51, 1.6], "40 to 60": [13.1, 0.18, 21.7, 0.49, 3.8], "60 to 80": [12.1, 0.131, 14.5, 0.46, 5.8], "80 to 100": [10.5, 0.092, 8.8, 0.39, 7.2], "100 to 120": [8.1, 0.054, 3.9, 0.27, 5.6], "120 to 140": [3.5, 0.023, 0.7, 0.13, 4.1], "140 to 160": [1.7, 0.036, 0.6, 0.07, 8.1], "160 to 180": [4.0, 0.047, 1.6, 0.12, 19.9], "180 to 200": [7.9, 0.046, 3.1, 0.18, 21.9], "200 to 220": [8.8, 0.034, 2.5, 0.19, 12.4], "220 to 240": [6.2, 0.021, 1.1, 0.14, 5.0], "240 to 260": [5.3, 0.007, 0.3, 0.07, 2.5], "260 to 280": [3.6, 0.002, 0.1, 0.04, 1.3], "280 to 300": [0.2, 0.001, 0.0, 0.03, 0.0]}}, "dielectric_response": {"method": "Perturbation theory in r²SCAN+rVV10 by our DFT code, on one shifted k-point, with the ions' part from the harmonic modes at Γ. One soft mode can dominate that part in a cell, so these are medians over every cell.", "known_error": "These weren't checked against measurements, and defect levels in a quenched cell's gap can inflate them. In 99 chalcogenide cells the electronic constant was a median 6% above that of a method in VASP, and the static one 9%. In cell 2, the program warned that the k-points may be too few for this response.", "electronic_dielectric_constant": 8.82, "static_dielectric_constant": 15.8, "mean_born_charges_e": {"Sb": 2.73, "Se": -0.91}}, "run_times": ["r²SCAN+rVV10 dynamics in our DFT code, for one of a quench's four stages, 16 runs (97 to 103 atoms): 2,170 to 11,872 s each on 16 vCPUs (AMD EPYC, Intel Xeon).", "r²SCAN+rVV10 relaxation in our DFT code, 4 runs (97 to 103 atoms): 121 to 397 s each on 8 vCPUs (AMD EPYC, Intel Xeon).", "r²SCAN+rVV10 relaxation, perturbation theory with a field and Allen–Feldman sums in our DFT code, 4 runs (97 to 103 atoms): 2,148 to 6,450 s each on 16 vCPUs (Intel Xeon)."]}